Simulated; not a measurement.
{"formula": "Ca4MgAu5", "space_group": "P4/mmm", "property": "relaxed structure and formation energy", "method": {"name": "r²SCAN", "program": "dft", "known_error": "On alloys and other crystals with few anions or none in our tests, it missed measured formation enthalpies by 0.05 eV per atom and volumes by 1.5% on average. Its competing phases and elements may have used any of our builds. Put on one zero, their energies agreed within 0.13 meV per atom in nine of ten, but about one magnetic run in fifty ended in another state."}, "notes": ["A learned potential took the relaxation's first steps, and DFT finished it. No distortion of lower symmetry was looked for, except any that an order of spins or orbitals brings, so the crystal may be unstable against one.", "The values with spin–orbit coupling rest on a further run, with no atom moved. All the others leave it out.", "The hull is built from a list of measured and predicted phases of these elements, in the same method. Most of those were relaxed by a learned potential and then loosely by DFT, which in a few left the potential's cell as it was.", "In our tests the cohesive energies of 22 transition metals missed by 0.4 eV per atom on average, and a compound carries its elements' errors in proportion.", "The states at the Fermi level are averaged over about 0.1 eV.", "A label such as Ca1 counts that element's sites, in the structure's order.", "The formation energy is relative to fcc Ca, hcp Mg and fcc Au.", "Our list of phases has no other structure of this formula, so none was compared."], "structure": {"cell": {"a": 3.535, "c": 17.823}, "sites": [["Ca", "2g", 0, 0, 0.1887], ["Ca", "2g", 0, 0, 0.3964], ["Mg", "1a", 0, 0, 0], ["Au", "1d", 0.5, 0.5, 0.5], ["Au", "2h", 0.5, 0.5, 0.0824], ["Au", "2h", 0.5, 0.5, 0.2931]], "relaxed_in": "r²SCAN", "before_relaxation": {"source": "a calculated one from the Alexandria database", "space_group": "P4/mmm", "cell": {"a": 3.584, "c": 17.805}, "sites": [["Ca", "2g", 0, 0, 0.1893], ["Ca", "2g", 0, 0, 0.3966], ["Mg", "1a", 0, 0, 0], ["Au", "1d", 0.5, 0.5, 0.5], ["Au", "2h", 0.5, 0.5, 0.0831], ["Au", "2h", 0.5, 0.5, 0.293]]}}, "values": {"formation_energy_eV_per_atom": -0.765, "energy_above_hull_meV_per_atom": 40, "cohesive_energy_eV_per_atom": 3.48, "band_gap_eV": 0.0, "states_at_fermi_level_per_eV_per_atom": 0.6, "unenhanced_sommerfeld_coefficient_mJ_per_K2_per_mol_of_atoms": 1.42, "density_g_per_cm3": 8.72, "volume_Å3_per_atom": 22.28, "magnetic_order": "none", "formation_energy_with_spin_orbit_eV_per_atom": -0.772, "band_gap_with_spin_orbit_eV": 0.0, "states_at_fermi_level_with_spin_orbit_per_eV_per_atom": 0.5, "dimensions_of_bonding": 3, "is_polar": false, "nearest_neighbours_Å": {"Mg–Au": 2.9, "Ca–Au": 3.1}, "neighbours": {"Ca1": "8 Au (4 at 3.12 and 4 at 3.14 Å), 1 Mg at 3.36 Å and 4 Ca at 3.54 Å", "Ca2": "8 Au (4 at 3.10 and 4 at 3.11 Å) and 4 Ca at 3.54 Å", "Mg": "8 Au at 2.90 Å and 2 Ca at 3.36 Å", "Au1": "8 Ca at 3.11 Å and 4 Au at 3.54 Å", "Au2": "4 Mg at 2.90 Å, 5 Au (1 at 2.94 and 4 at 3.54 Å) and 4 Ca at 3.14 Å", "Au3": "8 Ca (4 at 3.10 and 4 at 3.12 Å) and 4 Au at 3.54 Å"}, "shortest_distances_of_other_pairs_Å": {"Mg–Mg": 3.54}, "lowest_mixture_of_other_formulas": [{"formula": "CaAu", "space_group": "P2_1/m", "share_of_atoms": 0.8, "formation_energy_eV_per_atom": -0.853, "structure_is_by_analogy": true}, {"formula": "MgAu", "space_group": "Pm-3m", "share_of_atoms": 0.2, "formation_energy_eV_per_atom": -0.61, "structure_is_from": "the Materials Project"}], "energy_above_that_mixture_meV_per_atom": 40}, "notes_on_the_results": {"notes": ["The relaxed crystal is itself among the listed phases, one from Alexandria.", "No lower state came from starting with parallel or opposed spins."]}, "run_times": {"relaxation_and_ground_state": ["The learned potential PET-MAD, first guess at the structure, which DFT may not use (10 atoms): 10 s on 4 vCPUs (AMD EPYC).", "r²SCAN single point, 11 runs: from 12 s (10 atoms, 162 k-points, light settings) to 36 s (20 atoms, 72 k-points, spin-polarised, light settings) on 4 vCPUs (AMD EPYC), summing to 4.1 min.", "r²SCAN single point (20 atoms, 81 k-points, spin-polarised, light settings): 11 s on 16 vCPUs (AMD EPYC).", "r²SCAN relaxation, 2 runs (10 atoms, 5 steps): 13 s (256 k-points) and 15 s (392 k-points) on 16 vCPUs (AMD EPYC).", "r²SCAN single point with band energies (10 atoms, 256 k-points, bands at 130 k-points): 12 s on 16 vCPUs (AMD EPYC).", "r²SCAN single point with density of states (10 atoms, 98 k-points, 784-point k-mesh for the density of states): 23 s on 4 vCPUs (AMD EPYC).", "r²SCAN+SOC single point with density of states (10 atoms, 98 k-points, 784-point k-mesh for the density of states): 32 s on 16 vCPUs (AMD EPYC).", "Together these used 41 vCPU-minutes."]}}